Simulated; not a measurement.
{"material": "amorphous SiO₂/largely crystalline HfO₂ with an oxide layer of 50% Dy and 50% Ra", "family": "dipole layers between amorphous silica and largely crystalline hafnia", "design": {"dopant": "Dy", "codopant": "Ra", "share": 50}, "added_cations_1e14_per_cm2": {"Dy": 3.63, "Ra": 3.63}, "method": "Learned potentials made this structure. NEP89 quenched the two films, and PET-MAD relaxed them, and then, with every mass set to 25 u, melted the middle of the stack at 5000 K, held it at 3200 K for 4.5 ps, cooled it to 1400 K in 9 ps and then to 100 K, and relaxed it. r²SCAN in our DFT code at 500 eV (PAW, Γ point, dipole correction) then relaxed it for up to 12 steps, towards 0.12 eV/Å. Atoms tagged 0 stayed where the potentials put them, and those tagged 2 moved as one body. The undoped stacks' and crystalline oxides' values were calculated beforehand in our DFT code, with the same PAW files. A threshold shift is the vacuum step of a blank, which is the same stack with a layer of HfO₂, less this stack's. The learned potential is poor for open 4f shells, so it melted Y in place of Dy, and only the DFT relaxation tells the two apart. There Dy is trivalent, with its 4f electrons held in the core, so their levels are left out of the gap.", "check_against_measurements": "This method missed its check: for six elements, differences between mean shifts were 0.32 V off, where 0.25 was allowed and predicting no change gives 0.44. That supports a large change's direction, and not its size. The other quantities are unchecked. Measured with Dy alone, in other stacks: about −0.25 V from a 1 nm cap, of which an unknown share reached the interface (Van Elshocht et al., Journal of Vacuum Science and Technology B 27, 209, 2009). No measured shift was compared for Ra.", "limits": "There is no silicon channel, gate metal or fixed charge, and the layer was put at the interface by hand. The potentials have no explicit long-range electrostatics. PET-MAD's energies favour large dipoles more than r²SCAN's do, so it probably exaggerates differences between layers. The slab's free faces can set its gap. The melt's height is fixed by an assumed volume for each oxide, which the added thickness mostly repeats.", "note": "This is one small glass. Its step scatters from glass to glass by 0.6 to 1.2 V, depending on the layer, so only the mean of many is a prediction. A state's shares are as our DFT code divides it among the atoms, and another division would give other shares.", "caution": "Some of these results are doubtful; see the notes after them.", "zero_of_the_shifts": "The blank only adds HfO₂ to HfO₂, which should shift nothing, yet its vacuum step lies 0.26 ± 0.05 V from that of the stack with no layer, for an unknown cause. So the zero of these shifts is unsure by about that much, and those from the blank were mostly more negative than the measured ones.", "threshold_shift_of_all_cells_V": {"mean": -0.805, "standard_error": 0.084, "cells": 126, "mean_from_the_stack_with_no_layer": -0.534}, "r2SCAN": {"vacuum_step_hafnia_less_silica_eV": 1.435, "slab_gap_eV": 2.256, "highest_filled_state_shares": {"O": 0.96, "Si": 0.0, "Hf": 0.04, "Dy": 0.0, "Ra": 0.0}, "lowest_empty_state_shares": {"O": 0.59, "Si": 0.4, "Hf": 0.0, "Dy": 0.0, "Ra": 0.0}, "threshold_shift_V": -2.386, "largest_force_left_eV_per_angstrom": 0.272, "dopants": {"Dy": {"effective_coordination_number": 5.3, "oxygen_bond_angstrom": 2.259, "share_of_its_oxygens_on_Si": 0.56, "share_of_its_oxygens_on_Hf": 0.44}, "Ra": {"effective_coordination_number": 5.93, "oxygen_bond_angstrom": 2.77, "share_of_its_oxygens_on_Si": 0.36, "share_of_its_oxygens_on_Hf": 0.64}}, "Si_O_Si_bridges": 42, "oxygens_on_one_Si": 11, "O_O_bonds": 0}, "structure_from_the_learned_potentials": {"cell_angstrom": [10.5, 10.5, 30.0], "elements": "O O O O Si O O Si O O O Si O O Si O O Si O O O O O O O O O O Si O Si O Si O O Si O Si O O O O Si O Si O O Si O O Si Si Si O O Si O O O O O Si Si O Si Si O Si Si Si O O O O O O O O O O Hf Hf Hf Hf Hf O Hf O O Hf Hf O O O O O O O O Hf O O O Hf Hf O Hf O O Hf Hf O Hf O O Hf O O O O O O Hf O O Hf Hf Hf O O Hf Hf Hf O Hf O O O O O O O O O O O O O O Dy Dy O Ra Dy O Dy Ra O Ra Ra O O", "tags": "010000101011000010001100101101100111011101101010101010001111111000110110212121212221211122121222221122121221111222212111122112112111222211111221111111111111111111", "positions_angstrom": [[1.927, 1.31, 7.837], [7.848, 4.81, 15.175], [3.949, 4.829, 6.066], [0.362, 1.265, 5.716], [1.901, 1.433, 6.204], [4.692, 8.739, 5.582], [6.771, 3.462, 12.515], [2.369, 4.428, 6.196], [10.484, 3.978, 14.705], [0.579, 6.617, 7.64], [0.976, 4.461, 12.216], [7.704, 4.607, 11.715], [9.398, 4.539, 7.417], [5.057, 4.369, 8.267], [8.849, 8.543, 6.262], [2.846, 0.21, 5.69], [0.517, 9.669, 12.298], [0.757, 1.27, 8.954], [10.086, 7.746, 5.541], [2.122, 8.178, 6.061], [7.014, 1.129, 11.49], [5.715, 6.301, 14.248], [7.41, 8.107, 5.629], [7.438, 3.297, 8.642], [5.368, 2.908, 10.38], [5.612, 6.641, 6.876], [4.571, 8.122, 9.9], [4.145, 7.695, 12.502], [5.364, 5.053, 6.836], [9.072, 3.809, 11.38], [5.923, 2.268, 11.773], [6.166, 9.104, 7.7], [8.04, 3.655, 7.165], [2.446, 5.011, 14.422], [0.162, 5.045, 9.752], [9.045, 8.785, 9.271], [9.86, 1.13, 8.149], [0.681, 0.373, 13.444], [4.617, 1.854, 12.622], [0.628, 2.503, 10.082], [2.357, 2.89, 5.643], [8.096, 9.884, 9.813], [7.337, 6.046, 14.333], [6.804, 4.389, 6.355], [0.886, 5.032, 13.942], [1.598, 4.3, 7.652], [2.125, 8.163, 10.799], [5.981, 8.136, 6.392], [3.634, 10.115, 11.539], [1.528, 5.65, 5.441], [3.697, 0.491, 12.918], [9.491, 1.085, 6.562], [6.15, 3.917, 9.384], [8.904, 10.156, 6.11], [3.611, 9.394, 7.888], [0.962, 7.053, 6.123], [0.397, 6.575, 14.208], [10.121, 8.192, 10.238], [6.627, 9.078, 11.873], [0.912, 10.363, 9.762], [6.824, 5.037, 10.39], [6.772, 10.199, 10.784], [3.668, 8.504, 11.228], [8.875, 8.168, 7.836], [4.966, 9.235, 8.779], [0.256, 5.11, 8.155], [7.833, 5.828, 12.716], [0.154, 3.889, 10.919], [3.306, 9.262, 6.288], [0.862, 9.152, 10.842], [5.58, 10.439, 9.695], [8.444, 2.309, 6.342], [2.575, 6.511, 24.497], [2.595, 0.103, 20.835], [2.571, 1.262, 24.499], [6.971, 1.611, 15.347], [6.073, 8.951, 24.555], [9.578, 0.234, 21.004], [4.32, 1.301, 22.545], [7.53, 5.277, 18.866], [9.573, 5.14, 23.025], [4.323, 2.555, 24.129], [0.824, 7.803, 24.127], [6.017, 4.019, 19.266], [7.822, 7.804, 24.127], [6.215, 10.06, 17.124], [0.772, 6.392, 20.44], [2.317, 7.763, 20.133], [7.822, 1.304, 22.544], [0.823, 2.553, 24.128], [0.716, 1.388, 20.358], [2.574, 8.952, 24.559], [1.262, 5.364, 18.696], [0.824, 4.025, 22.739], [0.819, 1.303, 22.543], [2.573, 3.703, 24.557], [9.572, 6.508, 24.497], [7.82, 6.554, 22.542], [6.062, 7.82, 20.585], [6.1, 9.33, 19.112], [6.071, 6.51, 24.497], [9.573, 3.699, 24.55], [2.608, 5.306, 20.912], [2.575, 10.39, 23.03], [2.725, 9.485, 19.107], [6.073, 1.262, 24.499], [6.073, 5.14, 23.026], [10.462, 7.679, 17.235], [9.77, 7.736, 20.158], [7.806, 6.629, 20.331], [4.376, 1.507, 20.485], [7.822, 9.277, 22.739], [6.073, 10.39, 23.029], [9.574, 8.948, 24.55], [6.074, 3.702, 24.554], [7.953, 1.48, 20.4], [4.321, 6.552, 22.54], [8.0, 10.493, 18.996], [6.077, 0.1, 20.826], [2.483, 9.772, 17.124], [6.135, 2.655, 20.727], [4.323, 4.025, 22.74], [4.322, 7.802, 24.127], [9.616, 2.539, 19.969], [2.525, 2.608, 20.747], [7.823, 2.555, 24.128], [9.457, 8.917, 18.561], [7.765, 0.938, 17.033], [4.323, 9.275, 22.74], [4.33, 2.821, 18.798], [2.624, 3.902, 19.264], [4.306, 6.739, 20.344], [9.574, 10.39, 23.027], [0.827, 9.276, 22.741], [2.573, 5.14, 23.027], [7.822, 4.026, 22.738], [7.676, 7.965, 18.675], [9.236, 9.943, 16.73], [7.215, 2.45, 18.373], [5.995, 5.341, 20.888], [1.466, 2.355, 18.367], [9.573, 1.258, 24.5], [0.822, 6.551, 22.542], [9.54, 5.37, 20.912], [4.348, 8.148, 18.745], [4.373, 0.19, 18.956], [2.208, 1.03, 13.256], [10.005, 1.408, 13.295], [7.832, 7.598, 14.626], [9.858, 8.259, 15.242], [8.692, 2.734, 14.467], [4.42, 10.168, 14.084], [4.01, 5.107, 12.56], [5.851, 8.498, 13.783], [4.288, 5.31, 18.872], [0.686, 0.697, 16.898], [2.553, 6.951, 16.567], [0.709, 10.055, 14.842], [4.399, 1.171, 16.392], [9.552, 4.442, 17.534], [0.63, 10.259, 18.948], [9.456, 2.041, 16.425]]}, "structure_after_r2SCAN": {"cell_angstrom": [10.5, 10.5, 30.0], "elements": "O O O O Si O O Si O O O Si O O Si O O Si O O O O O O O O O O Si O Si O Si O O Si O Si O O O O Si O Si O O Si O O Si Si Si O O Si O O O O O Si Si O Si Si O Si Si Si O O O O O O O O O O Hf Hf Hf Hf Hf O Hf O O Hf Hf O O O O O O O O Hf O O O Hf Hf O Hf O O Hf Hf O Hf O O Hf O O O O O O Hf O O Hf Hf Hf O O Hf Hf Hf O Hf O O O O O O O O O O O O O O Dy Dy O Ra Dy O Dy Ra O Ra Ra O O", "tags": "010000101011000010001100101101100111011101101010101010001111111000110110212121212221211122121222221122121221111222212111122112112111222211111221111111111111111111", "positions_angstrom": [[1.927, 1.31, 7.837], [7.657, 4.437, 14.9], [3.949, 4.829, 6.066], [0.362, 1.265, 5.716], [1.901, 1.433, 6.204], [4.692, 8.739, 5.582], [6.631, 3.367, 12.419], [2.369, 4.428, 6.196], [10.337, 3.582, 14.472], [0.579, 6.617, 7.64], [0.951, 4.301, 12.142], [7.583, 4.539, 11.688], [9.398, 4.539, 7.417], [5.057, 4.369, 8.267], [8.849, 8.543, 6.262], [2.846, 0.21, 5.69], [0.626, 9.404, 12.076], [0.757, 1.27, 8.954], [10.086, 7.746, 5.541], [2.122, 8.178, 6.061], [7.022, 1.065, 11.451], [5.628, 6.245, 14.333], [7.41, 8.107, 5.629], [7.438, 3.297, 8.642], [5.324, 2.763, 10.274], [5.612, 6.641, 6.876], [4.68, 8.025, 9.812], [4.093, 7.52, 12.422], [5.364, 5.053, 6.836], [8.97, 3.767, 11.323], [5.844, 2.119, 11.692], [6.166, 9.104, 7.7], [8.04, 3.655, 7.165], [2.396, 4.44, 14.385], [0.116, 4.992, 9.735], [9.03, 8.676, 9.312], [9.86, 1.13, 8.149], [0.561, 0.171, 13.134], [4.512, 1.655, 12.454], [0.605, 2.475, 10.046], [2.357, 2.89, 5.643], [8.036, 9.633, 9.982], [7.216, 5.844, 14.308], [6.804, 4.389, 6.355], [0.86, 4.637, 13.886], [1.598, 4.3, 7.652], [2.218, 7.961, 10.486], [5.981, 8.136, 6.392], [3.516, 9.938, 11.344], [1.528, 5.65, 5.441], [3.56, 0.299, 12.731], [9.491, 1.085, 6.562], [6.11, 3.843, 9.376], [8.904, 10.156, 6.11], [3.611, 9.394, 7.888], [0.962, 7.053, 6.123], [0.472, 6.184, 14.235], [10.232, 8.043, 10.061], [6.481, 9.051, 12.071], [0.947, 10.292, 9.632], [6.694, 4.986, 10.375], [6.715, 10.068, 10.917], [3.703, 8.312, 11.132], [8.875, 8.168, 7.836], [4.966, 9.235, 8.779], [0.256, 5.11, 8.155], [7.662, 5.771, 12.654], [0.065, 3.816, 10.897], [3.306, 9.262, 6.288], [0.998, 8.985, 10.612], [5.593, 10.385, 9.738], [8.444, 2.309, 6.342], [2.342, 5.898, 24.004], [2.428, -0.441, 20.352], [2.338, 0.649, 24.007], [6.891, 0.953, 14.689], [5.839, 8.338, 24.063], [9.308, -0.461, 20.426], [4.086, 0.688, 22.053], [7.231, 4.849, 18.369], [9.34, 4.527, 22.532], [4.09, 1.942, 23.637], [0.591, 7.19, 23.634], [5.787, 3.519, 18.738], [7.588, 7.191, 23.634], [6.031, 9.374, 16.398], [0.539, 5.926, 19.935], [2.135, 7.24, 19.649], [7.589, 0.691, 22.052], [0.59, 1.94, 23.635], [0.518, 0.926, 19.927], [2.34, 8.339, 24.066], [1.077, 4.878, 18.244], [0.591, 3.412, 22.246], [0.586, 0.69, 22.051], [2.34, 3.09, 24.064], [9.338, 5.895, 24.005], [7.587, 5.941, 22.05], [5.817, 7.276, 20.108], [5.878, 8.756, 18.623], [5.838, 5.898, 24.004], [9.34, 3.086, 24.058], [2.376, 4.776, 20.448], [2.342, 9.777, 22.538], [2.529, 8.983, 18.598], [5.839, 0.649, 24.007], [5.839, 4.527, 22.534], [10.41, 7.401, 17.222], [9.503, 7.246, 19.904], [7.601, 6.107, 19.872], [4.154, 0.956, 20.014], [7.589, 8.664, 22.247], [5.84, 9.778, 22.537], [9.34, 8.335, 24.058], [5.84, 3.089, 24.061], [7.672, 0.923, 19.985], [4.087, 5.939, 22.048], [7.604, 10.099, 18.482], [5.832, -0.482, 20.377], [2.272, 9.438, 16.664], [5.95, 2.098, 20.182], [4.089, 3.412, 22.247], [4.089, 7.189, 23.634], [9.332, 1.962, 19.569], [2.277, 2.076, 20.325], [7.59, 1.942, 23.635], [9.272, 8.631, 18.459], [7.544, 0.444, 16.484], [4.09, 8.662, 22.248], [4.06, 2.326, 18.403], [2.379, 3.416, 18.85], [4.081, 6.201, 19.881], [9.341, 9.777, 22.535], [0.593, 8.663, 22.248], [2.34, 4.527, 22.534], [7.589, 3.414, 22.246], [7.537, 7.556, 18.334], [9.111, 9.54, 16.529], [6.805, 2.026, 17.626], [5.737, 4.766, 20.412], [1.175, 1.955, 17.973], [9.34, 0.645, 24.007], [0.589, 5.938, 22.05], [9.332, 4.806, 20.371], [4.151, 7.631, 18.256], [4.207, -0.318, 18.453], [2.079, 0.874, 13.06], [9.91, 1.192, 12.77], [7.889, 7.281, 14.716], [9.914, 7.899, 15.184], [8.552, 2.355, 14.07], [4.179, 9.956, 13.913], [4.01, 4.976, 12.559], [5.874, 8.534, 14.196], [4.05, 4.817, 18.358], [0.473, 0.335, 16.55], [2.563, 6.347, 16.32], [0.405, 9.875, 14.517], [4.168, 0.939, 16.125], [9.347, 3.888, 17.235], [0.521, 9.877, 18.565], [9.19, 1.572, 15.977]]}, "notes_on_the_results": {"known_limit": "Where our DFT code holds a lanthanide's 4f shell in the core, it uses pslibrary's PAW files with an added f projector. That projector was set by agreement with VASP, so a repeat in VASP isn't wholly independent. "}, "run_times": ["melt and quench of 2 cells with the learned potential PET-MAD, 64 runs (162 atoms): 3,016 to 5,166 s each on 4 vCPUs (AMD EPYC, Intel Xeon).", "r²SCAN relaxation in our DFT code, 126 runs (162 atoms): 286 to 3,027 s each on 16 vCPUs (AMD EPYC, Intel Xeon).", "HSE06 single point in our DFT code, 4 runs (162 atoms): 567 to 840 s each on 16 vCPUs (AMD EPYC)."]}